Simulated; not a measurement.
{"formula": "La2Ir4CuSn3", "space_group": "P-4m2", "property": "Mössbauer parameters", "of": {"nucleus": "193Ir"}, "method": {"name": "r²SCAN", "program": "dft", "known_error": "These runs use's own PAW data, which differ from the ground state's."}, "notes": ["Spin–orbit coupling is left out, which can move the gradients at and beside Ir and Sn. In our tests it moved some heavy elements' by next to nothing, and Bi's in Bi₂Se₃ by over half.", "Where the asymmetry is near 1, the signs and Vzz's axis say little."], "structure": {"cell": {"a": 4.352, "c": 11.082}, "sites": [["La", "2g", 0, 0.5, 0.2587], ["Ir", "1a", 0, 0, 0], ["Ir", "1b", 0.5, 0.5, 0], ["Ir", "2g", 0, 0.5, 0.6335], ["Cu", "1c", 0.5, 0.5, 0.5], ["Sn", "1d", 0, 0, 0.5], ["Sn", "2g", 0, 0.5, 0.8692]], "relaxed_in": "r²SCAN", "starting_structure": "a calculated one from the Alexandria database"}, "values": {"sites": {"Ir1": {"isomer_shift_mm_per_s": -0.75, "quadrupole_splitting_mm_per_s": 1.42, "Vzz_1e21_V_per_m2": 9.23, "asymmetry": 0, "Vzz_axis": "along c"}, "Ir2": {"isomer_shift_mm_per_s": -0.8, "quadrupole_splitting_mm_per_s": 1.38, "Vzz_1e21_V_per_m2": 8.94, "asymmetry": 0, "Vzz_axis": "along c"}, "Ir3": {"isomer_shift_mm_per_s": 0.63, "quadrupole_splitting_mm_per_s": 2.45, "Vzz_1e21_V_per_m2": 13.8, "asymmetry": 0.99}}, "mean_isomer_shift_mm_per_s": -0.07}, "ground_state": {"method": "r²SCAN", "program": "dft", "energy_above_hull_meV_per_atom": 61, "magnetic_order": "none"}, "notes_on_the_results": {"notes": ["The parameters are for atoms at rest. Velocities are for the γ ray of 73 keV. The splitting has the sign of eQVzz, for the ground level's tabulated quadrupole moment Q of +751 mb (Stone, IAEA, INDC(NDS)-0833, 2021). A site's number counts its element's sites in the structure's order.", "At Ir3 the asymmetry is so near 1 that the quadrupole splitting and Vzz have no sign.", "By Löwdin's projections in the DFT code, Ir1's d orbitals hold 8.17 electrons, and dxy + dx²−y² − (dxz + dyz)/2 − dz² is −0.12, with z along the axis of Vzz; Ir2's d orbitals hold 8.18 electrons, and dxy + dx²−y² − (dxz + dyz)/2 − dz² is −0.14, with z along the axis of Vzz; Ir3's d orbitals hold 8.28 electrons, and dxy + dx²−y² − (dxz + dyz)/2 − dz² is −0.10, with z along the axis of Vzz. These counts move charge from anions to cations, so they compare only between sites with like neighbours, and to about 0.03 electron. A positive imbalance makes Vzz more positive, but uneven p orbitals, which aren't counted, often outweigh it.", "The isomer shift is against Ir metal, from the density at the nucleus by a straight line that is fitted to the measured shifts of 7 sites. So few sites make the known error itself unsure, and five of them are complex ions, which we calculated in salts of our own choice."]}, "run_times": {"this_property": ["r²SCAN single point with electric field gradients (10 atoms, 1,960 k-points): 4.2 min on 4 vCPUs (Intel Xeon).", "r²SCAN single point with electric field gradients on a coarser k-mesh as a check (10 atoms, 968 k-points): 2.9 min on 4 vCPUs (Intel Xeon).", "r²SCAN single point (10 atoms, 384 k-points): 76 s on 4 vCPUs (Intel Xeon).", "Together these used 33 vCPU-minutes."]}}